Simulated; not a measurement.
{"formula": "BiAlAsO6", "space_group": "P-31c", "property": "electric field gradients and quadrupole couplings", "method": {"name": "r²SCAN", "program": "dft", "known_error": "In our tests on 74 crystals, 83 quadrupole couplings of various elements lay typically 10% from the measured ones, and within 25% four times in five, though small ones can be far off."}, "notes": ["The gradients are for atoms at rest. Vzz is the tensor's principal value of largest size. A coupling is the size of eQVzz/h, for the isotope's tabulated quadrupole moment Q (Stone, IAEA, INDC(NDS)-0833, 2021, and for Bi arXiv:2503.19488). The gradients are calculated with harder PAW data than usual, which can change the gradients at elements other than Bi by about a tenth.", "Spin–orbit coupling is left out, which can move the gradients at and beside Bi. In our tests it moved some heavy elements' by next to nothing, and Bi's in Bi₂Se₃ by over half."], "caution": "Some of these results are doubtful; see the notes after them.", "structure": {"cell": {"a": 4.932, "c": 9.418}, "sites": [["Bi", "2b", 0, 0, 0], ["Al", "2c", "1/3", "2/3", 0.25], ["As", "2d", "2/3", "1/3", 0.25], ["O", "12i", 0.0086, 0.3755, 0.6428]], "relaxed_in": "r²SCAN", "starting_structure": "a calculated one from the Alexandria database"}, "values": {"sites": {"Bi": {"Vzz_1e21_V_per_m2": -10.7, "asymmetry": 0.0, "Vzz_axis": "along c", "isotope": "209Bi", "quadrupole_coupling_size_MHz": 110, "highest_NQR_line_MHz": 18.3}, "Al": {"Vzz_1e21_V_per_m2": 0.89, "asymmetry": 0.0, "isotope": "27Al", "quadrupole_coupling_size_MHz": 3.15, "highest_NQR_line_MHz": 0.944}, "As": {"Vzz_1e21_V_per_m2": 1.85, "asymmetry": 0.0, "isotope": "75As", "quadrupole_coupling_size_MHz": 13.9, "highest_NQR_line_MHz": 6.96}, "O": {"Vzz_1e21_V_per_m2": -11.1, "asymmetry": 0.99, "isotope": "17O", "quadrupole_coupling_size_MHz": 6.86, "highest_NQR_line_MHz": 1.82}}}, "ground_state": {"method": "r²SCAN", "program": "dft", "energy_above_hull_meV_per_atom": 74, "magnetic_order": "none"}, "notes_on_the_results": {"notes": ["By Löwdin's projections, Bi's p orbital along the axis of Vzz holds 0.52 electrons, and the two across it 0.48 each on average. These counts move charge from anions to cations, so they compare only between sites with like neighbours, and to about 0.03 electron. In our tests an imbalance of under 0.2 electron followed the gradient poorly.", "At Al, As and O, a coarser mesh of k-points may change the gradient by up to a quarter, or by 0.04 × 10²¹ V/m² where it is small.", "Where the asymmetry is near 1, Vzz's sign and axis say little.", "The remaining notes are on the crystal's structure and ground state.", "By the formula's charges, its Bi has a partly filled s shell, so in the real crystal those ions may split into two valences and open a gap. In our tests BaBiO₃, SrBiO₃ and BiO₂ were metals with one Bi site, but had gaps in lower forms with two."]}, "run_times": {"this_property": ["r²SCAN single point with electric field gradients, 2 runs (18 atoms, 800 eV cutoff): 19 s (600 k-points) and 40 s (1,183 k-points) on 16 vCPUs (AMD EPYC).", "r²SCAN single point (18 atoms, 600 k-points): 11 s on 16 vCPUs (AMD EPYC).", "Together these used 19 vCPU-minutes."]}}